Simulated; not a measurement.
{"formula": "YSc2", "space_group": "Cmcm", "property": "orbital make-up of the electronic states", "method": {"name": "r²SCAN, with Löwdin's projections of the states", "program": "our DFT code", "known_error": "In our tests on 61 crystals, our DFT code and VASP agreed within 0.05 eV on a centre and 1 point on a share nine times in ten, but another choice of orbitals often changes a share by 10 to 60% of itself, and typically moves a centre by 0.1 eV, or by 0.3 for an early metal's d and 0.7 for a metal's p."}, "notes": ["Our DFT code projects the states on free atoms' orbitals, made orthogonal by Löwdin's method, and our own script averages over energy, so counts and shares are approximate.", "A shell's centre is the mean energy of the middle 80% of its filled states, over all its element's atoms, and its marks are the means around their 10% and 90% points. Its count includes its share of the bonds, so a formally empty shell has one too.", "Energies are from the Fermi level, and states are counted down to −17 eV. A shell may have gaps between its marks, so its centre is a mean and needn't be a level. Weight in a distant band can pull a mark far out, and the centre too.", "Densities of states are of both spins, and are converged to about 5%, except beside narrow peaks and in dips. Those at the Fermi level are averaged over about 0.1 eV, so beside a steep edge they take in its tail.", "The rest of the states lies in shells that aren't named, such as most elements' outer s, or in no orbital, as between the atoms. Most metals' empty p shells aren't projected on, so their neighbours' counts and shares take in part of that weight.", "The d shells of Y and Sc are wide enough to take in part of the neighbours' states, so their weight in the filled states and at the Fermi level can be too high.", "The remaining notes are on the crystal's structure and ground state.", "r²SCAN can give a metal moments that are too large, or that the real one lacks, and can choose the wrong order."], "structure": {"cell": {"a": 3.418, "b": 17.701, "c": 5.513}, "sites": [["Y", "4c", 0, 0.1101, 0.25], ["Sc", "4c", 0, 0.4439, 0.25], ["Sc", "4c", 0, 0.7789, 0.25]], "relaxed_in": "r²SCAN", "starting_structure": "a calculated one from the Alexandria database"}, "values": {"filled_shells": {"Y 4d": {"electrons_per_atom": 2.3, "centre_eV": -1.09, "lower_mark_eV": -2.3, "upper_mark_eV": -0.3}, "Sc 3d": {"electrons_per_atom": 1.7, "centre_eV": -0.89, "lower_mark_eV": -2.0, "upper_mark_eV": -0.2}}, "states_at_the_fermi_level_per_eV_per_atom": 0.88, "mean_states_per_eV_per_atom_in_ranges_from_the_fermi_level": {"−1.5 to 0 eV": 1.2, "−0.3 to 0 eV": 0.9, "0 to 0.3 eV": 0.99, "0 to 1.5 eV": 1.68}, "shares_at_the_fermi_level_percent": {"Sc 3d": 61, "Y 4d": 28, "the rest": 11}, "states_at_the_fermi_level_per_eV_per_atom_of_its_element": {"Y 4d": 0.75, "Sc 3d": 0.81}}, "ground_state": {"method": "r²SCAN", "program": "our DFT code", "energy_above_hull_meV_per_atom": 40, "magnetic_order": "ferromagnetic"}, "notes_on_the_results": {"notes": ["Within 1.5 eV of the Fermi level the density of states, per eV and atom and averaged over about 0.1 eV, is highest (2.30) at +1.25 eV. Within 1.5 eV of the Fermi level it is lowest (0.80) at the lower end of that range."]}, "run_times": {"this_property": ["Our DFT code, r²SCAN single point with density of states (6 atoms, 847 k-points, 4,800-point k-mesh for the density of states, spin-polarised): 99 s on 16 vCPUs (Intel Xeon)."]}}